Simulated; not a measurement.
{"formula": "C28H26N2Te2", "space_group": "P-1", "property": "refractive index and optical absorption", "method": {"name": "r²SCAN+rVV10 by independent particles, moved to HSE06's gap, without excitons, local fields, phonons or spin–orbit coupling", "program": "dft", "known_error": "In our tests on three crystals of molecules or rare-gas atoms the refractive index was 6 to 9% too high, partly because their relaxed cells are denser than the measured ones."}, "notes": ["Local fields, which are strong in a molecule or a molecular ion, would lower the index most along its bonds, and can halve the birefringence. If p, d or f levels of Te form a band edge, spin–orbit coupling mixes them, which can brighten a weak or forbidden transition, though not one that parity forbids, and can shrink the spread between polarisations.", "The onsets rest on HSE06's gap, which is too narrow in such crystals, and leave out excitons, which lower a real edge and so take back much of that error, or reverse it. In our two tests, that gap lay 0.3 and 0.4 eV above the measured edge of absorption."], "caution": "The crystal's structure or ground state is in some doubt; see the notes after the results.", "values": {"refractive_index_at_long_wavelengths": 2.0, "electronic_permittivity": 4.05, "refractive_index_at_589_nm": 2.28, "refractive_index_at_589_nm_by_polarisation": {"at 55° from b": 1.8, "at 35° from b": 2.31, "at 34° from c": 2.68}, "birefringence_at_long_wavelengths": 0.444, "birefringence_at_589_nm": 0.881, "abbe_number": null, "onset_of_direct_absorption_at_1_per_μm_eV": 1.95, "onset_above_band_gap_eV": 0.0, "onset_of_direct_absorption_at_10_per_μm_eV": 2.29, "direct_absorption_at_589_nm_per_μm": 6.2, "efficiency_of_an_ideal_solar_cell_0.5_μm_thick_by_direct_absorption_percent": 23.6}, "structure": {"cell": {"a": 5.853, "b": 7.662, "c": 13.825, "alpha": 100.36, "beta": 90.21, "gamma": 106.13}, "sites": [["C", "2i", 0.011, 0.036, 0.1906], ["C", "2i", 0.204, 0.3851, 0.4481], ["C", "2i", 0.2341, 0.0932, 0.8361], ["C", "2i", 0.2853, 0.4688, 0.3668], ["C", "2i", 0.2947, 0.245, 0.4708], ["C", "2i", 0.2998, 0.6807, 0.1155], ["C", "2i", 0.3241, 0.1481, 0.9341], ["C", "2i", 0.3499, 0.6823, 0.9351], ["C", "2i", 0.3819, 0.1551, 0.7631], ["C", "2i", 0.3851, 0.7327, 0.2136], ["C", "2i", 0.4444, 0.7396, 0.0404], ["C", "2i", 0.4608, 0.4122, 0.3126], ["C", "2i", 0.4483, 0.7243, 0.6632], ["C", "2i", 0.467, 0.1901, 0.4156], ["H", "2i", 0.0213, 0.1744, 0.1768], ["H", "2i", 0.0614, 0.0514, 0.2684], ["H", "2i", 0.1455, -0.0122, 0.1477], ["H", "2i", 0.1175, 0.5963, 0.0964], ["H", "2i", 0.1713, 0.6985, 0.9276], ["H", "2i", 0.2122, 0.0996, 0.9919], ["H", "2i", 0.2273, 0.1834, 0.5335], ["H", "2i", 0.314, 0.1117, 0.6868], ["H", "2i", 0.3095, 0.7634, 0.7061], ["H", "2i", 0.3369, 0.5364, 0.9074], ["H", "2i", 0.4644, 0.7646, 0.8879], ["H", "2i", 0.4624, 0.9167, 0.5656], ["H", "2i", 0.4704, 0.5228, 0.7487], ["N", "2i", 0.0425, 0.4385, 0.5117], ["Te", "2i", 0.1462, 0.6741, 0.3296]], "relaxed_in": "r²SCAN+rVV10", "starting_structure": "a measured one from the Crystallography Open Database"}, "ground_state": {"method": "r²SCAN+rVV10", "program": "dft", "energy_above_hull_meV_per_atom": 199, "magnetic_order": "none"}, "notes_on_the_results": {"notes": ["Every transition is moved up by 0.52 eV, which makes the least direct gap 1.95 eV, as in HSE06. That is also its band gap.", "The transition across r²SCAN+rVV10's least direct gap, at Γ, is weak: its Kane energy 2|p|²/m is 0.64 eV, as a mean over polarisations. The first transition at that point whose mean Kane energy is 1 eV or more lies 1.04 eV higher.", "Some polarisation reaches 1 per μm at 1.95 eV, and at 2.40 eV all of them do, a spread of 0.45 eV. The first polarisation lies at 40° from c and the last at 51° from b, 79° apart.", "Up to 9 eV, the mean ε₂, smoothed by 0.1 eV, has 5 peaks, of which the lowest in energy and the most prominent are 2.0 at 2.3 eV, 1.9 at 3.6 eV, 5.2 at 5.5 eV and 1.9 at 7.8 eV.", "Light of 589 nm lies above the direct gap, so the index there is the real part of a complex one, which we haven't tested and which can change fast with the wavelength. The mean index doesn't rise from 656 nm to 486, where it is 2.31 and 1.88, so it has no Abbe number.", "The mean indices, the absorption, its onsets and the efficiency are from n and k averaged over the three principal polarisations, whose permittivities are the eigenvalues of the complex tensor. The electronic permittivity is the mean of those eigenvalues in the static limit, and so needn't be the mean index squared. At 589 nm the three polarisations have indices of 1.83, 2.33 and 2.66, and coefficients 4πk/λ of 0.49, 0.71 and 17 per μm. The principal polarisations aren't all linear here, so their indices differ from those of linear ones, which give the birefringence. The onsets that are given for single polarisations are for linear ones, which needn't be these. Where the polarisations differ much, a real film or powder can be far from their mean, depending on its grains' size and orientation.", "Sunlight (AM1.5G) offers 15.8 mA/cm² above the band gap of 1.95 eV, of which a film 500 nm thick on a mirror, with no reflection at its front, absorbs 15.6. With only the radiative loss of a perfect absorber with that gap, a film's efficiency would be 23.6%.", "The remaining notes are on the crystal's structure and ground state.", "Its volume ends 5% smaller than in the measured structure from which it began. The calculation leaves out thermal and zero-point expansion.", "In our tests on crystals of molecules, so narrow a gap in r²SCAN+rVV10 was typically 25 to 40% narrower than HSE06's, which may itself be too narrow."]}, "run_times": {"this_property": ["HSE06 single point with band energies (58 atoms, 24 k-points, bands at 4 k-points): 32 s on 32 vCPUs (Intel Xeon).", "r²SCAN+rVV10 single point with independent-particle optics (58 atoms, 32 k-points, 16-point k-mesh for the optics, 231 bands, k·p interpolation between the k-points): 47 s on 16 vCPUs (Intel Xeon).", "r²SCAN+rVV10 single point with independent-particle optics (58 atoms, 32 k-points, 1 k-point for the optics, 70 empty bands): 41 s on 16 vCPUs (Intel Xeon).", "Together these used 41 vCPU-minutes."]}}